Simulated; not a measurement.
{"formula": "ZnMn(SeO4)2", "space_group": "I-4m2", "property": "effective masses", "method": {"name": "r²SCAN+U without spin–orbit coupling or phonons, as the bare bands' conductivity masses, averaged over each edge's carriers at 300 K", "program": "The DFT code and BoltzTraP2 26.3.1"}, "notes": ["A carrier's mass is the harmonic mean over directions.", "The distance to the next band is the least at one k-point, among the states within 0.1 eV of the edge.", "The masses are averaged over magnetic domains.", "The moments are held in their order, which a real crystal may have lost at 300 K. Another order, even of nearly the same energy, can halve or double a heavy mass.", "These masses can depend strongly on the U, and with the same U two codes differed by a quarter in one of our tests. Real carriers in such a crystal may hop as small polarons, which are left out.", "The remaining notes are on the crystal's structure and ground state.", "In our tests on oxides of divalent Mn or Ni, the gap in r²SCAN with a U was mostly too narrow, by up to 1.8 eV.", "r²SCAN+U can choose the wrong magnetic order, or give one to a crystal that really has none."], "caution": "Some of these results are doubtful; see the notes after them.", "structure": {"cell": {"a": 6.844, "c": 6.066}, "sites": [["Zn", "2a", 0, 0, 0], ["Mn", "2c", 0, 0.5, 0.25], ["Se", "2b", 0, 0, 0.5], ["Se", "2d", 0, 0.5, 0.75], ["O", "8i", 0.1837, 0, 0.6757], ["O", "8i", 0.314, 0, 0.077]], "relaxed_in": "r²SCAN+U (U = 1.7 eV on Mn)", "starting_structure": "a calculated one from the Alexandria database"}, "values": {"electron_mass_mₑ": 0.38, "electron_masses_by_direction_mₑ": {"in the ab plane": 0.43, "along c": 0.31}, "electron_density_of_states_mass_mₑ": 0.38, "effective_density_of_conduction_states_at_300_K_per_cm3": 5.9e+18, "distance_to_the_next_conduction_band_of_its_spin_eV": 1.61, "hole_mass_mₑ": 7.2, "hole_masses_by_direction_mₑ": {"in the ab plane": 7.2, "along c": 7.0}, "hole_density_of_states_mass_mₑ": 6.3, "effective_density_of_valence_states_at_300_K_per_cm3": 4e+20, "distance_to_the_next_valence_band_of_its_spin_eV": 0.08}, "ground_state": {"method": "r²SCAN+U", "program": "dft", "energy_above_hull_meV_per_atom": 118, "magnetic_order": "antiferromagnetic"}, "notes_on_the_results": {"notes": ["The magnetic cell is twice as large as the crystal's primitive cell. That folds the bands, so the next band can be the same one, brought from another wavevector."], "on_the_method": {"known_error": "We have no test on magnets or on bands as narrow as its holes', whose masses depend strongly on the functional and the U, and whose real carriers often hop as small polarons."}}, "run_times": {"this_property": ["r²SCAN+U single point with band energies, 6 runs (24 atoms, 128 k-points, spin-polarised): from 29 s (bands at 40 k-points) to 2.4 min (bands at 320 k-points) on 16 vCPUs (AMD EPYC), summing to 7.8 min.", "BoltzTraP2, band interpolation and Boltzmann transport (24 atoms, 10 bands, 279 irreducible k-points): 18 s on 4 vCPUs (AMD EPYC).", "Together these used 2.1 vCPU-hours."]}}